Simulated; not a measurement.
{"series": "HfO2 with n Ti on cation sites, in a cell of 32 formula units, as a (111) film at +2% strain", "what_changes": "the number n", "about": "These values are gathered from the members' own records, and the series may have further members that aren't given here. A pair of members is compared in the methods that have both. The methods disagree on it if two put it in opposite orders, each by more than any stated margin, and it's otherwise too close to tell if one is within that margin. Signs are counted likewise. A percentage is null where the mean size is within the margin. Agreement between methods doesn't show that they're right.", "quantities": [{"quantity": "the monoclinic (P2₁/c) phase's energy over that of the polar phase in the film's named orientation, in meV per formula unit"}, {"quantity": "the best-oriented polar phase's energy over that of the polar phase in the film's named orientation, in meV per formula unit"}, {"quantity": "the polar phase's gap, in eV", "methods_and_checks": ["DFT, from structures that the learned potential PET-MAD proposed. Each semilocal functional has its own relaxations, and any other method is a single point on those of r²SCAN+rVV10. A film is a bulk cell, strained from its own composition's stress-free polar phase. The gap counts a defect's level. The nearest checks against measurements follow. The HSE06 gap, against a film of Hf0.5Zr0.5O2: 6% too high on 1 value (mark 10%). This met our marks."], "agreement": {"margin": 0.03, "all methods": {"on_each_pair's_order": {"agree": 2, "disagree": 1}}}}, {"quantity": "the barrier to uniform reversal by the tetragonal structure, in meV per formula unit"}, {"quantity": "the barrier to uniform reversal across the cation planes, in meV per formula unit"}, {"quantity": "the barrier on the lowest free path found, in meV per formula unit"}, {"quantity": "the polarisation that reverses by the tetragonal structure, in μC/cm²", "methods_and_checks": ["DFT, from structures that the learned potential PET-MAD proposed. Each semilocal functional has its own relaxations, and any other method is a single point on those of r²SCAN+rVV10. A film is a bulk cell, strained from its own composition's stress-free polar phase. The nearest checks against measurements follow, for r²SCAN+rVV10. The polarisation by the tetragonal route, against spontaneous ones inferred from Y-doped HfO2 films: 12% off on 3 values (mark 20%). This met our marks. That polarisation, against √3 times the remanent one of (111) HfO2 films with Ce, Y or Zr: 2.1 times as large on 5 values (mark 20%); the changes are 46% off; 2 of 2 go the right way. This missed our marks. A remanent value counts only the part of a film that is polar and switches."], "agreement": {"margin": 0.3, "all methods": {"on_each_pair's_order": {"agree": 2, "disagree": 0, "too_close_to_tell": 1}}}}, {"quantity": "the polarisation that reverses across the cation planes, in μC/cm²", "methods_and_checks": ["DFT, from structures that the learned potential PET-MAD proposed. Each semilocal functional has its own relaxations, and any other method is a single point on those of r²SCAN+rVV10. A film is a bulk cell, strained from its own composition's stress-free polar phase. The nearest checks against measurements follow, for r²SCAN+rVV10. The polarisation by the tetragonal route, against spontaneous ones inferred from Y-doped HfO2 films: 12% off on 3 values (mark 20%). This met our marks. That polarisation, against √3 times the remanent one of (111) HfO2 films with Ce, Y or Zr: 2.1 times as large on 5 values (mark 20%); the changes are 46% off; 2 of 2 go the right way. This missed our marks. A remanent value counts only the part of a film that is polar and switches."], "agreement": {"margin": 0.3, "all methods": {"on_each_pair's_order": {"agree": 3, "disagree": 0}}}}]}